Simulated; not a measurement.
{"property": "binding of a point defect to a dislocation", "host": "InP", "host_structure": "zinc-blende", "dislocation": "90° Shockley partial", "burgers_vector": "1/6⟨112⟩, 2.41 Å long", "line": "⟨110⟩", "glide_plane": "{111}", "core": "P core", "form": "glide set, with the double-period reconstruction", "defect": "Sb in place of P", "series": ["Substitutes for P, and its vacancy, at the 90° Shockley partial (P core; double period) in InP, by defect", "Sb in place of P at the dislocations of InP, by dislocation"], "definition": "The defect's energy in the perfect crystal less that at its best place found at the core, each over the same cell without it, so that a positive value means attraction. The defect is defined by the atoms added and removed, and may take any shape. The main value has the Fermi level at the middle of each method's own gap, and on each side the charge that HSE06 makes stable there, among those found. The cores' own bands keep their filling.", "cell": "A periodic cell of 576 atoms, 16.7 Å long along the line, has two straight dislocations of opposite sign, joined by a ribbon of intrinsic stacking fault. Each lies 20 Å from the nearest other, and the cell was strained to cancel its mean stress, except along the line. The two cores are chemically unlike, and can carry opposite charges, which shifts each one's electrostatic potential. One dislocation takes the defect.", "method": "Plane-wave PAW DFT in our DFT code, at 0 K, with no vibrations or spin–orbit coupling. Every run has a cutoff of 330 eV (the middle of its fade, and below the program's default for many elements) and Gaussian smearing of 0.01 eV. r²SCAN relaxed the structures, at its own lattice. The values in HSE06 and a dielectric-dependent r²SCAN hybrid (10.3% exact exchange, which is 1/ε∞ in r²SCAN) are single points on those. Each supercell's energy follows our DFT code's search for lower electronic states, magnetic ones included. The reference is a perfect supercell of 576 atoms with the same length along the line. Forces are under 0.02 eV/Å, at the k-point (¼, ¼, ¼). Charged cells have Kumagai and Oba's correction, with r²SCAN's static permittivity (a mean of 12.7), and the two cells are aligned by the potential at the atoms farthest from the cores. A charge counts only where our own test finds its carriers bound to the defect, and not spread through the cell or along a core. A carrier that only a hybrid's own relaxation would trap is missed.", "search": "At the core the learned potential PET-MAD made 66 relaxations, from unlike sites and from random leaps. At each charge of the main search another learned potential relaxed 46 starts. DFT relaxed 17 structures: the lowest of those and some sites picked for their strain or bonding, and at other charges its own lowest and some with a bond opened. The perfect crystal was searched likewise, with 3 in DFT.", "known_errors": "This kind of calculation missed its small check against measurements. In Si, r²SCAN binds neutral O 44% and neutral B 90% more strongly than measured, and neutral Au 53% more weakly, though measurements average over sites. A weaker check of sites, mostly against images of nitride alloys, passed with 9 of 10: in eight cases in GaN, AlN and diamond (four from one experiment) r²SCAN puts the solute on the observed side of the core, as its size alone would, and in GaN it picks the dislocation that gathers more Al, but not the one that gathers more Mg. Binding energies in other hosts, and the charge levels, are unchecked. In 15 repeats, a cell with 1.8 times the atoms changed r²SCAN's binding by 0.025 eV (3%) on average, and by up to 0.08 eV (20%) for a charged dopant in GaAs. In 5, a longer line changed it by 0.016 eV (1%) on average. In 29 random cases, two searches from different seeds, one twice as wide and neither with exchanges of atoms, gave main values within 0.05 eV in 25. For a vacancy and an interstitial in SiC they differed by 0.6 and 0.7 eV (19 and 66%). In 6 cases the energy at some charge differed by over 0.1 eV, so the other charges and the levels are less sure. On 67 bindings in 14 semiconductors, r²SCAN in VASP differed by 0.024 eV (2%) on average, and at most by 0.18 eV (43%), for Cu in InP. That leaves out five in which VASP ended in another spin state, and those in which it gave no value. In 58 tests of r²SCAN, PBEsol and RPBE on small cells, these settings gave forces within 0.5% of those at 600 eV with the default cores.", "charge": {"at_the_core": 0, "in_the_perfect_crystal": 0}, "binding_energy_eV": {"r²SCAN": 0.39, "HSE06": 0.4, "dielectric-dependent r²SCAN hybrid": 0.4}, "agreement": "All find attraction. They span 0.01 eV, or 3% of their mean size.", "by_charge": {"+2": {"r²SCAN at the core": "changes the other dislocation's bonds, probably by passing carriers to it", "r²SCAN in the perfect crystal": "leaves holes in a band"}, "0": {"r²SCAN at the core": "1 P + 3 In at 2.53–2.87 Å, 0.0 μB", "r²SCAN in the perfect crystal": "4 In at 2.75 Å, 0.0 μB", "binding_eV": {"r²SCAN": 0.39, "HSE06": 0.4}}, "−1": {"r²SCAN at the core": "1 P + 3 In at 2.54–2.89 Å, 1.0 μB, but not stable while the clean core is neutral, so the core itself may hold these carriers", "r²SCAN in the perfect crystal": "not calculated"}, "−2": {"r²SCAN at the core": "1 P + 3 In at 2.56–2.91 Å, 0.0 μB, but not stable while the clean core is neutral, so the core itself may hold these carriers", "r²SCAN in the perfect crystal": "leaves electrons in a band"}}, "charge_levels": {"about": "Transitions between the charges that count, in eV above the perfect crystal's valence edge, so with no shallow, hydrogen-like ones. HSE06 has only the charges that r²SCAN makes stable in or near its gap, at the core or in the crystal. The core's are given only within the window in which the clean core stays neutral, as judged by the clean array's bands and by opening a bond to trap two carriers. Here it's narrowed by a deeper trap, which separate runs found by relaxing a guest's charged form without the guest.", "r²SCAN": {"crystal's_gap": 1.03, "in_the_perfect_crystal": "none found", "window": [0.49, 0.97], "at_the_core": "none found", "binding_eV_with_the_Fermi_level_at_the_window's_ends": [0.39, 0.39]}, "HSE06": {"crystal's_gap": 1.36, "in_the_perfect_crystal": "none found", "window": [0.55, 1.23], "at_the_core": "none found", "binding_eV_with_the_Fermi_level_at_the_window's_ends": [0.4, 0.4]}}, "by_place": {"about": "r²SCAN's binding at each unlike place that it relaxed, with the charge 0 there and in the perfect crystal.", "columns": ["x from the core's middle (Å)", "y", "the clean site's volume (% over the crystal's)", "nearest atoms", "binding (eV)"], "rows": [[-0.6, -0.1, -4.6, "1 P + 3 In at 2.53–2.87 Å", 0.39], [0.9, -0.1, -5.8, "1 P + 3 In at 2.53–2.84 Å", 0.35], [0.2, 3.4, 5.4, "4 In at 2.78–2.83 Å", 0.31], [-9.6, 10.3, 0.1, "4 In at 2.75–2.76 Å", 0.01, "between the dislocations"], [-2.4, -3.6, -5.9, "4 In at 2.70–2.73 Å", -0.42]]}, "structures_in_r²SCAN": {"about": "Of the main states. Atoms are given in Å from the guest, with z along the line, and at the core y normal to {111}. The crystal's nearest neighbours are 2.56 Å apart. A Löwdin charge depends on its basis, and suits only a comparison of the two places.", "clean_core": {"period_ang": 8.35, "in_8.35_ang_of_line": {"rings_of_3_4_5_or_7_atoms": {"5": 4, "7": 8}, "atoms_without_their_four_usual_neighbours": {"P bonded to 3 In and 1 P": 4}}, "shortest_and_longest_bonds_ang": {"In–P": [2.49, 2.71], "P–P": [2.24, 2.24]}, "least_and_greatest_bond_angle_deg": [92, 133]}, "at_the_core": {"ang_from_the_core's_middle": 0.7, "side": "level with its middle", "clean_site's_Voronoi_volume_percent_over_the_crystal's": -4.6, "clean_site's_neighbours": {"In": 3, "P": 1}, "electron's_potential_energy_at_the_clean_site_over_the_far_atoms'_eV": -0.92, "nearest_atoms": "1 P + 3 In at 2.53–2.87 Å", "ang_off_its_site": 0.09, "host_atoms_that_moved_over_0.3_bonds": 0, "Lowdin_charge_e": 0.18, "moment_added_to_the_cell_muB": 0.0, "atoms": ["Sb 0.00 0.00 0.00", "P -2.38 -0.03 0.88", "In 1.64 1.21 1.88", "In 0.63 -2.68 -0.70", "In 0.01 1.11 -2.65", "In -3.55 1.05 -1.12", "P -2.31 0.12 -3.15", "In -2.79 -2.54 1.11", "P 0.91 3.62 1.33", "P 3.82 0.12 1.05", "P -1.72 -3.49 -0.97", "P 1.88 -3.43 1.35", "In 0.86 -2.48 3.48", "In -0.48 4.38 -0.81", "P 1.65 -0.01 4.19", "P 1.60 -0.02 -4.29"]}, "in_the_perfect_crystal": {"nearest_atoms": "4 In at 2.75 Å", "ang_off_its_site": 0.0, "host_atoms_that_moved_over_0.3_bonds": 0, "Lowdin_charge_e": -0.02, "moment_added_to_the_cell_muB": 0.0, "relaxation_volume_from_the_cell's_pressure_ang3": 16.2, "atoms": ["Sb 0.00 0.00 0.00", "In -1.30 0.92 2.24", "In -1.30 0.92 -2.24", "In 0.00 -2.75 0.00", "In 2.60 0.92 0.00", "P 0.00 0.00 4.23", "P 0.00 0.00 -4.23", "P 3.67 0.00 2.12", "P 3.67 0.00 -2.12", "P 1.22 -3.46 2.12", "P 1.22 -3.46 -2.12", "P 2.44 3.46 0.00", "P -2.45 -3.46 0.00", "P -1.23 3.46 2.12", "P -1.23 3.46 -2.12", "P -3.68 0.00 -2.12", "P -3.68 0.00 2.12"]}}, "run_times": ["r²SCAN relaxation of the host alone in the dipole's cell, with a search for lower electronic states, in our DFT code (576 atoms): 53 s on one H100.", "a search of a defect's sites and shapes, with the learned potential PET-MAD, 2 runs (576 atoms): 169 to 226 s each on 16 vCPUs (AMD EPYC).", "r²SCAN relaxation of the defect in the dipole's cell, with a search for lower electronic states, in our DFT code, 17 runs (576 atoms): 49 to 488 s each on one H100.", "relaxations with a learned potential, and not DFT, 7 runs (576 atoms): 2 to 10 s each on one shared H100.", "HSE06 single point of the defect in the dipole's cell, with a search for lower electronic states, in our DFT code, 3 runs (576 atoms): 115 to 128 s each on one H100.", "HSE06 single point of the host alone in the dipole's cell, with a search for lower electronic states, in our DFT code (576 atoms): 114 s on one H100.", "r²SCAN relaxation of carriers that the clean core traps, in the dipole's cell, with a search for lower electronic states, in our DFT code (576 atoms): 789 s on one H100.", "r²SCAN relaxation of carriers that the clean core traps, in the dipole's cell, with a search for lower electronic states, in our DFT code (576 atoms): 63 s on one H200.", "HSE06 single point of carriers that the clean core traps, in the dipole's cell, with a search for lower electronic states, in our DFT code (576 atoms): 121 s on one H100.", "dielectric-dependent r²SCAN hybrid single point of the defect in the dipole's cell, with a search for lower electronic states, in our DFT code (576 atoms): 163 s on one H100.", "dielectric-dependent r²SCAN hybrid single point of the host alone in the dipole's cell, with a search for lower electronic states, in our DFT code (576 atoms): 139 s on one H200.", "r²SCAN relaxation of the host alone in the perfect supercell, with a search for lower electronic states, in our DFT code (576 atoms): 46 s on one H100.", "r²SCAN relaxation of the defect in the perfect supercell, with a search for lower electronic states, in our DFT code, 3 runs (576 atoms): 48 to 70 s each on one H100.", "HSE06 single point of the defect in the perfect supercell, with a search for lower electronic states, in our DFT code (576 atoms): 122 s on one H100.", "HSE06 single point of the host alone in the perfect supercell, with a search for lower electronic states, in our DFT code (576 atoms): 111 s on one H200.", "dielectric-dependent r²SCAN hybrid single point of the defect in the perfect supercell, with a search for lower electronic states, in our DFT code (576 atoms): 166 s on one H100.", "dielectric-dependent r²SCAN hybrid single point of the host alone in the perfect supercell, with a search for lower electronic states, in our DFT code (576 atoms): 148 s on one H200."]}